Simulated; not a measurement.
{"material": "amorphous SiO₂/largely crystalline HfO₂ with an oxide layer of 75% Sr and 25% Ba", "family": "dipole layers between amorphous silica and largely crystalline hafnia", "design": {"dopant": "Ba", "codopant": "Sr", "share": 75}, "added_cations_1e14_per_cm2": {"Ba": 1.81, "Sr": 5.44}, "method": "Learned potentials made this structure. NEP89 quenched the two films, and PET-MAD relaxed them, and then, with every mass set to 25 u, melted the middle of the stack at 5000 K, held it at 3200 K for 4.5 ps, cooled it to 1400 K in 9 ps and then to 100 K, and relaxed it. r²SCAN at 500 eV (PAW, Γ point, dipole correction) then relaxed it for up to 12 steps, towards 0.12 eV/Å. Atoms tagged 0 stayed where the potentials put them, and those tagged 2 moved as one body. The undoped stacks' and crystalline oxides' values were calculated beforehand in the DFT code, with the same PAW files. A threshold shift is the vacuum step of a blank, which is the same stack with a layer of HfO₂, less this stack's.", "check_against_measurements": "This method missed its check: for six elements, differences between mean shifts were 0.32 V off, where 0.25 was allowed and predicting no change gives 0.44. That supports a large change's direction, and not its size. The other quantities are unchecked. No measured shift was compared for Ba. Measured with Sr alone, in other stacks: the most negative of five caps of unknown dose (Kirsch et al., Applied Physics Letters, 2008), whose shifts were 0.25 to 0.6 V in size (Sivasubramani et al., VLSI Symposium 2007).", "limits": "There is no silicon channel, gate metal or fixed charge, and the layer was put at the interface by hand. The potentials have no explicit long-range electrostatics. PET-MAD's energies favour large dipoles more than r²SCAN's do, so it probably exaggerates differences between layers. The slab's free faces can set its gap. The melt's height is fixed by an assumed volume for each oxide, which the added thickness mostly repeats.", "note": "This is one small glass. Its step scatters from glass to glass by 0.6 to 1.2 V, depending on the layer, so only the mean of many is a prediction. A state's shares are as the DFT code divides it among the atoms, and another division would give other shares.", "zero_of_the_shifts": "The blank only adds HfO₂ to HfO₂, which should shift nothing, yet its vacuum step lies 0.26 ± 0.05 V from that of the stack with no layer, for an unknown cause. So the zero of these shifts is unsure by about that much, and those from the blank were mostly more negative than the measured ones.", "threshold_shift_of_all_cells_V": {"mean": -1.08, "standard_error": 0.088, "cells": 127, "mean_from_the_stack_with_no_layer": -0.823}, "r2SCAN": {"vacuum_step_hafnia_less_silica_eV": 0.135, "slab_gap_eV": 3.204, "highest_filled_state_shares": {"O": 0.95, "Si": 0.0, "Hf": 0.04, "Sr": 0.01, "Ba": 0.0}, "lowest_empty_state_shares": {"O": 0.69, "Si": 0.27, "Hf": 0.0, "Sr": 0.02, "Ba": 0.01}, "threshold_shift_V": -2.031, "largest_force_left_eV_per_angstrom": 0.118, "dopants": {"Ba": {"effective_coordination_number": 5.66, "oxygen_bond_angstrom": 2.668, "share_of_its_oxygens_on_Si": 0.58, "share_of_its_oxygens_on_Hf": 0.42}, "Sr": {"effective_coordination_number": 5.36, "oxygen_bond_angstrom": 2.52, "share_of_its_oxygens_on_Si": 0.39, "share_of_its_oxygens_on_Hf": 0.74}}, "Si_O_Si_bridges": 43, "oxygens_on_one_Si": 10, "O_O_bonds": 0}, "structure_from_the_learned_potentials": {"cell_angstrom": [10.5, 10.5, 29.0], "elements": "O O O O Si Si O Si Si Si Si O O Si O O O O Si O O O Si O O O Si Si O Si Si Si Si O O O O Si O O O Si O Si O O O O Si O O O O O O Si Si O Si O O O O O Si O O O O Si O O Hf O O O O O O O O O O O O O O Hf O Hf O Hf O O Hf O O O O O Hf Hf O Hf O O O O O Hf O Hf Hf Hf O Hf O Hf O Hf O O O O O O Hf Hf Hf O Hf O O O Hf Hf Hf O O O O Hf Hf O Sr Sr Sr O O Sr O O O Ba Sr Ba Sr O O O", "tags": "1110011010111111010010010010010001010111011110111000001101001110101001011121111211222112221122121211212122222221122212121212111222121121211211121111111111111111", "positions_angstrom": [[1.317, 7.18, 8.986], [8.032, 5.368, 12.52], [0.171, 1.185, 15.789], [1.158, 9.436, 7.125], [10.282, 9.322, 7.932], [5.499, 2.511, 12.967], [1.937, 8.55, 11.151], [3.871, 9.848, 6.44], [9.223, 1.602, 15.16], [7.702, 5.45, 6.391], [3.75, 0.238, 9.315], [3.867, 6.924, 10.404], [10.236, 4.666, 9.118], [7.168, 4.674, 11.348], [1.615, 2.934, 13.732], [8.782, 7.212, 14.351], [6.388, 6.367, 6.192], [6.354, 7.304, 13.247], [8.786, 3.986, 8.784], [4.925, 8.612, 6.27], [4.858, 8.024, 15.289], [4.45, 1.598, 8.761], [5.206, 7.167, 6.952], [4.73, 1.334, 12.102], [5.641, 7.363, 8.518], [8.546, 9.056, 5.352], [2.285, 7.25, 10.328], [4.771, 2.083, 7.248], [7.656, 3.997, 5.656], [1.009, 5.583, 9.325], [1.164, 9.407, 5.514], [3.706, 4.853, 7.848], [9.131, 0.048, 5.754], [4.801, 4.892, 9.031], [3.899, 6.18, 6.912], [8.95, 0.484, 13.934], [9.299, 10.493, 7.384], [7.407, 0.289, 13.53], [9.463, 3.118, 14.552], [1.49, 5.867, 10.928], [9.624, 7.906, 7.471], [5.636, 8.539, 14.021], [6.99, 5.404, 15.033], [5.305, 10.341, 11.775], [4.692, 9.318, 12.892], [0.422, 7.996, 5.105], [2.341, 0.439, 10.079], [8.055, 3.837, 10.231], [5.222, 6.323, 9.68], [3.931, 3.467, 7.016], [6.352, 2.299, 7.116], [4.395, 0.877, 6.204], [0.125, 0.099, 5.048], [2.744, 9.601, 5.255], [3.524, 10.141, 16.091], [1.144, 9.998, 10.719], [9.46, 7.758, 5.835], [6.39, 5.956, 10.69], [7.792, 2.586, 6.462], [8.871, 6.288, 5.615], [4.533, 3.104, 14.055], [6.936, 10.357, 12.005], [4.818, 9.974, 10.289], [8.246, 1.367, 5.472], [0.5, 3.748, 14.514], [8.867, 2.793, 7.673], [0.631, 10.442, 12.121], [2.251, 5.004, 8.546], [7.91, 5.144, 7.996], [7.547, 6.308, 13.843], [3.472, 9.816, 8.027], [0.073, 9.6, 9.52], [3.309, 10.47, 18.004], [1.698, 6.739, 17.437], [1.486, 9.488, 23.949], [3.035, 6.189, 20.297], [4.115, 7.998, 18.162], [9.199, 7.71, 17.688], [5.567, 5.688, 19.82], [6.729, 5.989, 23.952], [5.777, 9.843, 20.168], [3.178, 6.057, 15.429], [1.801, 7.737, 22.132], [9.544, 9.492, 23.9], [9.54, 5.997, 23.907], [8.513, 9.616, 20.29], [4.118, 4.618, 17.6], [5.581, 0.74, 23.521], [4.331, 4.247, 21.939], [8.173, 5.993, 22.43], [6.935, 7.797, 18.972], [5.172, 7.952, 19.912], [4.331, 0.74, 21.934], [7.057, 4.242, 22.136], [9.062, 7.649, 19.628], [7.056, 0.741, 22.136], [0.844, 3.757, 16.198], [4.287, 6.0, 23.897], [8.378, 5.818, 20.347], [0.401, 2.204, 19.911], [5.585, 4.241, 23.524], [5.463, 1.381, 20.2], [7.055, 7.742, 22.139], [3.909, 4.339, 19.646], [1.804, 0.74, 22.132], [9.583, 0.741, 21.946], [9.543, 2.491, 23.901], [6.73, 9.492, 23.952], [1.802, 4.244, 22.127], [2.919, 9.489, 22.416], [4.288, 9.492, 23.889], [10.231, 0.257, 20.064], [0.38, 2.239, 17.759], [0.338, 0.739, 23.527], [9.582, 4.244, 21.947], [5.581, 7.741, 23.525], [2.196, 1.549, 17.818], [0.339, 4.24, 23.528], [1.521, 8.571, 14.796], [0.336, 7.738, 23.53], [0.397, 8.924, 19.877], [1.485, 5.986, 23.95], [0.335, 6.385, 19.772], [1.486, 2.493, 23.943], [6.746, 9.667, 14.5], [0.529, 5.307, 14.144], [7.144, 4.358, 19.534], [2.922, 5.991, 22.419], [8.171, 9.491, 22.428], [4.288, 2.492, 23.888], [0.187, 4.395, 19.98], [6.73, 2.491, 23.948], [5.157, 0.834, 18.254], [5.531, 3.184, 19.185], [8.173, 2.491, 22.427], [1.929, 7.73, 19.304], [2.92, 2.493, 22.414], [3.541, 2.417, 20.396], [7.542, 2.392, 20.357], [9.584, 7.738, 21.946], [1.869, 4.208, 18.851], [2.338, 5.0, 16.894], [2.902, 8.094, 16.106], [4.33, 7.74, 21.936], [2.138, 0.592, 14.055], [5.771, 6.414, 17.006], [7.316, 10.083, 18.079], [9.683, 3.916, 18.404], [9.742, 0.572, 18.191], [10.258, 9.289, 16.35], [3.074, 9.288, 20.178], [6.039, 3.655, 11.926], [7.268, 4.654, 17.655], [3.18, 4.983, 13.142], [0.224, 7.472, 13.109], [5.859, 2.838, 16.399], [9.157, 5.521, 16.43], [8.05, 1.452, 16.225], [1.796, 9.115, 17.677], [6.74, 1.77, 13.721]]}, "structure_after_r2SCAN": {"cell_angstrom": [10.5, 10.5, 29.0], "elements": "O O O O Si Si O Si Si Si Si O O Si O O O O Si O O O Si O O O Si Si O Si Si Si Si O O O O Si O O O Si O Si O O O O Si O O O O O O Si Si O Si O O O O O Si O O O O Si O O Hf O O O O O O O O O O O O O O Hf O Hf O Hf O O Hf O O O O O Hf Hf O Hf O O O O O Hf O Hf Hf Hf O Hf O Hf O Hf O O O O O O Hf Hf Hf O Hf O O O Hf Hf Hf O O O O Hf Hf O Sr Sr Sr O O Sr O O O Ba Sr Ba Sr O O O", "tags": "1110011010111111010010010010010001010111011110111000001101001110101001011121111211222112221122121211212122222221122212121212111222121121211211121111111111111111", "positions_angstrom": [[1.333, 7.196, 8.944], [8.033, 5.447, 12.508], [0.116, 1.231, 15.729], [1.158, 9.436, 7.125], [10.282, 9.322, 7.932], [5.473, 2.56, 12.926], [1.966, 8.597, 11.097], [3.871, 9.848, 6.44], [9.179, 1.647, 15.086], [7.702, 5.45, 6.391], [3.734, 0.25, 9.314], [3.86, 6.918, 10.385], [10.239, 4.689, 9.069], [7.185, 4.715, 11.353], [1.591, 2.984, 13.707], [8.743, 7.306, 14.338], [6.388, 6.367, 6.192], [6.342, 7.401, 13.192], [8.786, 3.986, 8.784], [4.925, 8.612, 6.27], [4.78, 8.038, 15.228], [4.45, 1.598, 8.761], [5.206, 7.167, 6.952], [4.726, 1.396, 12.023], [5.641, 7.363, 8.518], [8.546, 9.056, 5.352], [2.286, 7.281, 10.297], [4.771, 2.083, 7.248], [7.656, 3.997, 5.656], [1.008, 5.603, 9.308], [1.164, 9.407, 5.514], [3.706, 4.853, 7.848], [9.131, 0.048, 5.754], [4.812, 4.896, 9.017], [3.899, 6.18, 6.912], [8.908, 0.504, 13.884], [9.299, 10.493, 7.384], [7.358, 0.325, 13.516], [9.417, 3.139, 14.429], [1.471, 5.91, 10.901], [9.624, 7.906, 7.471], [5.583, 8.594, 13.997], [6.938, 5.493, 14.985], [5.274, 10.381, 11.762], [4.632, 9.378, 12.878], [0.422, 7.996, 5.105], [2.31, 0.481, 10.036], [8.074, 3.865, 10.237], [5.225, 6.326, 9.682], [3.931, 3.467, 7.016], [6.352, 2.299, 7.116], [4.395, 0.877, 6.204], [0.125, 0.099, 5.048], [2.744, 9.601, 5.255], [3.473, 10.172, 16.064], [1.137, 10.027, 10.704], [9.46, 7.758, 5.835], [6.416, 5.985, 10.662], [7.792, 2.586, 6.462], [8.871, 6.288, 5.615], [4.492, 3.148, 14.004], [6.899, 10.368, 11.993], [4.786, 9.976, 10.283], [8.246, 1.367, 5.472], [0.441, 3.795, 14.445], [8.867, 2.793, 7.673], [0.6, 10.46, 12.096], [2.251, 5.004, 8.546], [7.91, 5.144, 7.996], [7.518, 6.4, 13.815], [3.472, 9.816, 8.027], [0.066, 9.602, 9.509], [3.223, 10.516, 17.978], [1.608, 6.783, 17.38], [1.371, 9.533, 23.889], [2.932, 6.24, 20.231], [4.028, 8.03, 18.099], [9.12, 7.743, 17.646], [5.464, 5.734, 19.764], [6.613, 6.035, 23.892], [5.657, 9.89, 20.108], [3.08, 6.095, 15.382], [1.685, 7.783, 22.072], [9.428, 9.538, 23.84], [9.425, 6.042, 23.847], [8.398, 9.666, 20.225], [4.026, 4.664, 17.542], [5.466, 0.785, 23.461], [4.215, 4.292, 21.879], [8.057, 6.038, 22.37], [6.829, 7.851, 18.913], [5.058, 7.987, 19.862], [4.215, 0.785, 21.874], [6.941, 4.287, 22.076], [8.94, 7.696, 19.578], [6.94, 0.786, 22.076], [0.738, 3.824, 16.133], [4.171, 6.045, 23.837], [8.277, 5.858, 20.283], [0.299, 2.248, 19.852], [5.469, 4.287, 23.464], [5.362, 1.429, 20.163], [6.939, 7.787, 22.079], [3.802, 4.379, 19.586], [1.688, 0.785, 22.072], [9.468, 0.787, 21.886], [9.427, 2.536, 23.841], [6.614, 9.537, 23.892], [1.686, 4.289, 22.066], [2.803, 9.534, 22.356], [4.172, 9.538, 23.829], [10.112, 0.307, 20.004], [0.287, 2.289, 17.715], [0.223, 0.785, 23.467], [9.467, 4.289, 21.887], [5.465, 7.786, 23.465], [2.104, 1.588, 17.745], [0.223, 4.286, 23.468], [1.459, 8.63, 14.75], [0.221, 7.784, 23.47], [0.289, 8.983, 19.814], [1.37, 6.032, 23.89], [0.228, 6.432, 19.719], [1.37, 2.539, 23.883], [6.671, 9.729, 14.505], [0.463, 5.345, 14.038], [7.037, 4.397, 19.486], [2.806, 6.036, 22.359], [8.055, 9.537, 22.368], [4.173, 2.537, 23.828], [0.077, 4.444, 19.936], [6.614, 2.536, 23.888], [5.062, 0.893, 18.207], [5.431, 3.229, 19.142], [8.057, 2.536, 22.367], [1.808, 7.768, 19.252], [2.804, 2.538, 22.354], [3.428, 2.458, 20.33], [7.454, 2.433, 20.294], [9.468, 7.784, 21.886], [1.763, 4.252, 18.79], [2.243, 5.044, 16.852], [2.831, 8.134, 16.074], [4.215, 7.785, 21.876], [2.066, 0.632, 14.091], [5.693, 6.456, 16.973], [7.193, 10.122, 18.037], [9.596, 3.969, 18.348], [9.653, 0.613, 18.124], [10.168, 9.325, 16.299], [2.972, 9.325, 20.103], [6.04, 3.708, 11.903], [7.174, 4.696, 17.607], [3.126, 5.032, 13.131], [0.171, 7.534, 13.082], [5.784, 2.868, 16.383], [9.086, 5.567, 16.408], [8.0, 1.521, 16.146], [1.711, 9.162, 17.617], [6.703, 1.81, 13.677]]}, "run_times": ["melt and quench of 2 cells with the learned potential PET-MAD, 64 runs (160 atoms): 2,636 to 7,212 s each on 4 vCPUs (AMD EPYC, Intel Xeon).", "r²SCAN relaxation, 127 runs (160 atoms): 93 to 1,221 s each on 16 vCPUs (AMD EPYC, Intel Xeon).", "HSE06 single point, 4 runs (160 atoms): 686 to 1,504 s each on 16 vCPUs (AMD EPYC, Intel Xeon)."]}